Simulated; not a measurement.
{"formula": "MoFeCoNi", "space_group": "I-4m2", "property": "relaxed structure and formation energy", "method": {"name": "r²SCAN", "program": "dft", "known_error": "On magnetic metals in our tests, it missed measured formation enthalpies by 0.08 eV per atom and volumes by 2% on average. Its competing phases and elements may have used any of our builds. Put on one zero, their energies agreed within 0.13 meV per atom in nine of ten, but about one magnetic run in fifty ended in another state."}, "notes": ["A learned potential took the relaxation's first steps, and DFT finished it. No distortion of lower symmetry was looked for, except any that an order of spins or orbitals brings, so the crystal may be unstable against one.", "The hull is built from a list of measured and predicted phases of these elements, in the same method. Most of those were relaxed by a learned potential and then loosely by DFT, which in a few left the potential's cell as it was.", "In our tests the cohesive energies of 22 transition metals missed by 0.4 eV per atom on average, and a compound carries its elements' errors in proportion.", "The states at the Fermi level are averaged over about 0.1 eV.", "Our list of phases has no other structure of this formula, so none was compared.", "r²SCAN puts the magnetic metals Cr, Fe and Co too low in energy beside many of their compounds, so one that has been made can seem unstable, most of all where that element is among its competing phases. In our tests, the formation energies of CoSb, Co₂P, Zr₂Co, HfCo₂, FeGe, FeSi and Cr₃Si lay about 0.1 to 0.2 eV per atom above measured ones, but those of Pt's alloys with Cr or Fe (CrPt₃, FePt, FePt₃ and Fe₃Pt) lay about as far below.", "r²SCAN can give a metal moments that are too large, or that the real one lacks, and can choose the wrong order."], "structure": {"cell": {"a": 3.642, "c": 7.187}, "sites": [["Mo", "2a", 0, 0, 0], ["Fe", "2b", 0, 0, 0.5], ["Co", "2c", 0, 0.5, 0.25], ["Ni", "2d", 0, 0.5, 0.75]], "relaxed_in": "r²SCAN", "before_relaxation": {"source": "a calculated one from the Alexandria database", "space_group": "I-4m2", "cell": {"a": 3.619, "c": 7.337}, "sites": [["Mo", "2a", 0, 0, 0], ["Fe", "2b", 0, 0, 0.5], ["Co", "2c", 0, 0.5, 0.25], ["Ni", "2d", 0, 0.5, 0.75]]}}, "values": {"formation_energy_eV_per_atom": 0.078, "energy_above_hull_meV_per_atom": 205, "cohesive_energy_eV_per_atom": 4.84, "band_gap_eV": 0.0, "states_at_fermi_level_per_eV_per_atom": 0.69, "unenhanced_sommerfeld_coefficient_mJ_per_K2_per_mol_of_atoms": 1.63, "density_g_per_cm3": 9.39, "volume_Å3_per_atom": 11.92, "magnetic_order": "ferromagnetic", "kind_of_order_is_decided_in_this_method": true, "net_moment_μB_per_formula_unit": 2.96, "dimensions_of_bonding": 3, "is_polar": false, "nearest_neighbours_Å": {"Fe–Co": 2.56, "Mo–Co": 2.56, "Mo–Ni": 2.56}, "neighbours": {"Mo": "4 Co at 2.56 Å, 4 Ni at 2.56 Å and 4 Fe at 2.58 Å [cuboctahedron]", "Fe": "4 Co at 2.56 Å, 4 Ni at 2.56 Å and 4 Mo at 2.58 Å [cuboctahedron]", "Co": "4 Mo at 2.56 Å, 4 Fe at 2.56 Å and 4 Ni at 2.58 Å [cuboctahedron]", "Ni": "4 Mo at 2.56 Å, 4 Fe at 2.56 Å and 4 Co at 2.58 Å [cuboctahedron]"}, "shortest_distances_of_other_pairs_Å": {"Mo–Mo": 3.64, "Fe–Fe": 3.64, "Co–Co": 3.64, "Ni–Ni": 3.64}, "lowest_mixture_of_other_formulas": [{"formula": "FeCo", "space_group": "Pm-3m", "share_of_atoms": 0.5, "formation_energy_eV_per_atom": -0.219, "structure_is_from": "the Materials Project"}, {"formula": "MoNi3", "space_group": "Pmmn", "share_of_atoms": 0.333, "formation_energy_eV_per_atom": -0.054, "structure_is_from": "the Materials Project"}, {"formula": "Mo", "share_of_atoms": 0.167}], "energy_above_that_mixture_meV_per_atom": 205}, "notes_on_the_results": {"notes": ["The formation energy is relative to bcc Mo, ferromagnetic bcc Fe, ferromagnetic fcc Co (lower in r²SCAN than its usual form) and ferromagnetic fcc Ni."]}, "run_times": {"relaxation_and_ground_state": ["The learned potential PET-OMat, first guess at the structure, which DFT may not use (4 atoms): 8 s on 4 vCPUs (AMD EPYC).", "r²SCAN single point, 2 runs (4 atoms, spin-polarised): 18 s (200 k-points) and 44 s (972 k-points, light settings) on 4 vCPUs (Intel Xeon).", "r²SCAN relaxation (4 atoms, 864 k-points, spin-polarised, 6 steps): 35 s on 4 vCPUs (Intel Xeon).", "r²SCAN relaxation, 4 runs (spin-polarised): from 17 s (8 atoms, 400 k-points, 5 steps) to 51 s (4 atoms, 4,500 k-points, 5 steps) on 16 vCPUs, summing to 1.8 min.", "r²SCAN single point, 5 runs (light settings): from 9 s (4 atoms, 972 k-points) to 29 s (8 atoms, 486 k-points, spin-polarised) on 4 vCPUs (Intel Xeon), summing to 90 s.", "r²SCAN single point, 9 runs (spin-polarised): from 8 s to 26 s (both of those: 8 atoms, 512 k-points, light settings) on 16 vCPUs, summing to 2.5 min.", "r²SCAN single point with band energies (4 atoms, 4,500 k-points, bands at 392 k-points, spin-polarised): 27 s on 16 vCPUs (Intel Xeon).", "Together these used 90 vCPU-minutes."]}}